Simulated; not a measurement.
{"formula": "Ta4CP2", "space_group": "P-62m", "property": "optical response and colour of a metal", "method": {"name": "r²SCAN", "program": "dft", "known_error": "In our tests on 21 metals, its reflectance near 633 nm missed the measured one by 4 percentage points in the median, but by 19 to 28 in copper, TiN and AuAl₂, and in an earlier test by 38 in VN."}, "notes": ["The spectrum is that of independent particles, without local fields or spin–orbit coupling. The free electrons' damping isn't calculated, but taken as 0.1 eV. The transitions between bands are smeared by 0.1 eV, and their lifetimes, which would smooth peaks and dips, are left out.", "A reflectance is a flat surface's at normal incidence, and the colour is that of its mirror reflection in daylight. They and ε are means over polarisations. The film is free-standing and has that mean ε, and the sunlight is AM1.5G. The sphere is far smaller than the wavelength, and a value for a range is a mean over photon energy.", "The lowest plasmon is taken as the first energy at which ε₁ rises through zero with an ε₂ under 2, or under 5 if that zero is sharp. The strongest peak of energy loss can lie far higher. Over 8 eV ε₁ often grazes zero, so the plasmon can be many eV wide, and another zero could have counted. Its energy hasn't been tested against measurement."], "values": {"unscreened_plasma_energy_of_free_electrons_eV": 3.12, "least_unscreened_plasma_energy_over_polarisations_eV": 2.83, "polarisation_of_plasmon_and_onset": "along c", "lowest_plasmon_eV": 22.29, "interband_onset_eV": null, "reflectance_percent": {"450 nm": 50, "550 nm": 52, "633 nm": 53, "650 nm": 54}, "permittivity_at_633_nm": {"ε1": 3.8, "ε2": 23}, "interband_ε2": {"0.5 eV": 89, "0.75 eV": 60, "1 eV": 37, "1.25 eV": 27, "1.5 eV": 24, "2 eV": 22, "3 eV": 18, "5 eV": 10}, "colour_CIELAB": {"L*": 77, "a*": 0, "b*": 2, "C*": 2}, "sunlight_absorbed_by_an_opaque_piece_percent": 42, "daylight_through_a_10_nm_film_percent": 20, "width_of_hyperbolic_range_eV": 0.0, "absorption_of_a_small_sphere_in_water_um2_per_um3": {"400 to 700 nm": 12, "700 to 1350 nm": 5.1}, "mean_interband_ε2_from_800_to_2500_nm": 43}, "structure": {"cell": {"a": 10.21, "c": 3.328}, "sites": [["Ta", "3f", 0.1848, 0, 0], ["Ta", "3f", 0.4683, 0, 0], ["Ta", "6k", 0.2085, 0.755, 0.5], ["C", "3g", 0.3286, 0, 0.5], ["P", "1b", 0, 0, 0.5], ["P", "2c", "1/3", "2/3", 0], ["P", "3f", 0.7191, 0, 0]], "relaxed_in": "r²SCAN", "starting_structure": "a guess, made by putting other elements into another crystal's structure, and relaxing or resizing it with learned potentials"}, "ground_state": {"method": "r²SCAN", "program": "dft", "energy_above_hull_meV_per_atom": 72, "magnetic_order": "none"}, "notes_on_the_results": {"notes": ["The free electrons' plasma energy is 3.12 eV (2.8 across c and 3.6 along c). The plasmon is given for light polarised along c, where the crystal conducts best. That polarisation's ε₁ first rises through zero at 1.56 eV, but with an ε₂ of 20 that is too damped to count as a plasmon. The lowest zero that is sharp, or has little loss, is the plasmon at 22.29 eV.", "For light polarised along c, the ε₂ of the transitions between bands is already over 1 at 0.3 eV, the lowest energy that is looked at, so no onset is given. A clear window, in which it stays under 1 just above the plasmon, is looked for only where the plasmon lies under 5 eV.", "At 633 nm, depending on the polarisation, it reflects 55% across c and 50% along c, a contrast of 5 points.", "The absorption of a small sphere of it in water has no strong, clear peak between 0.5 and 5 eV, but rises to 42 μm² per μm³ by 5 eV. The sphere's plasmon needs ε₁ near −3.5 and a small ε₂.", "From 3.64 eV to 4.67 eV, ε₁ is negative for one polarisation and positive for another, and that is the widest of several such stretches. But to count as hyperbolic it has to be larger in size than ε₂ in both, and no such range is 0.05 eV wide. Within that stretch it comes nearest at 3.96 eV, where ε is −3.5 + 14i across c and 3.0 + 11i along c."]}, "run_times": {"this_property": ["r²SCAN single point with independent-particle optics (21 atoms, 325 k-points, 254 bands, k·p interpolation between the k-points): 9.0 min on 4 vCPUs (Intel Xeon)."]}}